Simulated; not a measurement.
{"formula": "Li2P2Se6", "space_group": "C2/m", "property": "Bader charges", "method": {"name": "r²SCAN, with Bader's analysis of the density", "program": "our DFT code", "known_error": "In our tests on over 100 crystals, our DFT code's and VASP's mean charges of an element differed by 0.01 e in the median, and by about 0.3 e at most, in perchlorates, where our DFT code's match a calculation with all the electrons."}, "notes": ["Sites are numbered by element in the order of the structure's list, and are given only where an element's atoms differ by 0.05 e or more.", "A Bader charge is not an oxidation state: in a salt it's usually smaller, and in an alloy it also counts how the atoms share the space.", "Our own script averages the atoms' charges, and gives any maximum of the density on a bond between two like atoms of a non-metal or metalloid to those atoms.", "The remaining notes are on the crystal's structure and ground state.", "The gap in r²SCAN is typically 20 to 30% too narrow, by our tests."], "structure": {"cell": {"a": 11.567, "b": 7.408, "c": 6.788, "beta": 123.65}, "sites": [["Li", "4g", 0, 0.2372, 0], ["P", "4i", 0.1555, 0, 0.5782], ["Se", "4h", 0, 0.2283, 0.5], ["Se", "4i", 0.2058, 0, 0.3129], ["Se", "4i", 0.3229, 0, 0.9442]], "relaxed_in": "r²SCAN", "starting_structure": "a calculated one, made by putting other elements into a structure from the Materials Project or the Crystallography Open Database and relaxing it with the learned potential PET-OMat"}, "values": {"mean_charges_e": {"Li": 0.9, "P": 0.5, "Se": -0.47}, "charges_of_unlike_sites_e": {"Se1": -0.23, "Se2": -0.58, "Se3": -0.59}, "mean_basin_volumes_Å3": {"Li": 4.3, "P": 15.2, "Se": 33.8}}, "ground_state": {"method": "r²SCAN", "program": "our DFT code", "energy_above_hull_meV_per_atom": 31, "magnetic_order": "none"}, "run_times": {"this_property": ["Our DFT code, r²SCAN single point with Bader charges (10 atoms, 180 k-points): 30 s on 4 vCPUs (Intel Xeon)."]}}